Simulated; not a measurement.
{"formula": "Cs3Li2UBr9", "space_group": "P-3m1", "property": "Bader charges", "method": {"name": "r²SCAN+U (U = 1 eV on uranium), with Bader's analysis of the density", "program": "our DFT code", "known_error": "In our tests on over 100 crystals, our DFT code's and VASP's mean charges of an element differed by 0.01 e in the median, and by about 0.3 e at most, in perchlorates, where our DFT code's match a calculation with all the electrons."}, "notes": ["Sites are numbered by element in the order of the structure's list, and are given only where an element's atoms differ by 0.05 e or more.", "A Bader charge is not an oxidation state: in a salt it's usually smaller, and in an alloy it also counts how the atoms share the space.", "Our own script averages the atoms' charges, and gives any maximum of the density on a bond between two like atoms of a non-metal or metalloid to those atoms.", "The values leave out spin–orbit coupling.", "The remaining notes are on the crystal's structure and ground state.", "The ground state's moments on uranium are the spins alone, without the orbital moments that spin–orbit coupling brings. The real moments on uranium, and their order, may be quite different, or they may vanish.", "In our tests on UO₂, CeO₂ and CeF₃, the gap in r²SCAN+U was about 1 to 3 eV too narrow (against the measured gaps in Chen and Kaltsoyannis, J. Phys. Chem. C 126, 11426, 2022; Lukens et al., Chemical Science, 2023; and Itoh et al., Journal of Luminescence, 2009).", "With spin–orbit coupling a gap in r²SCAN+U is usually too narrow, so it needn't be nearer the real one than the gap without.", "r²SCAN+U can choose the wrong magnetic order, or give one to a crystal that really has none."], "caution": "The crystal's structure or ground state is in some doubt; see the notes after the results.", "structure": {"cell": {"a": 7.866, "c": 9.86}, "sites": [["Cs", "1a", 0, 0, 0], ["Cs", "2d", "1/3", "2/3", 0.3034], ["Li", "2d", "1/3", "2/3", 0.8981], ["U", "1b", 0, 0, 0.5], ["Br", "3e", 0.5, 0, 0], ["Br", "6i", 0.1666, 0.8334, 0.6635]], "relaxed_in": "r²SCAN+U (U = 1 eV on uranium)", "starting_structure": "a calculated one from the Alexandria database"}, "values": {"mean_charges_e": {"Cs": 0.87, "Li": 0.91, "U": 2.24, "Br": -0.74}, "charges_of_unlike_sites_e": {"Br1": -0.87, "Br2": -0.68}, "mean_basin_volumes_Å3": {"Cs": 40.8, "Li": 4.1, "U": 19.9, "Br": 41.8}}, "ground_state": {"method": "r²SCAN+U", "program": "our DFT code", "energy_above_hull_meV_per_atom": 16, "magnetic_order": "ferromagnetic", "kind_of_order_is_decided_in_this_method": false}, "notes_on_the_results": {"notes": ["The remaining notes are on the crystal's structure and ground state.", "The magnetic order is undecided, since the lowest states are too close to rank with confidence. The spins lie 7.9 Å or more apart and hardly couple, so they would be paramagnetic at all but the lowest temperatures.", "The gap depends on the order: in r²SCAN+U and on the same k-points, another state, with opposed spins and no net moment, has a gap that is 0.09 eV wider."]}, "run_times": {"this_property": ["Our DFT code, r²SCAN+U single point with Bader charges (15 atoms, 144 k-points, spin-polarised): 29 s on 16 vCPUs (Intel Xeon)."]}}